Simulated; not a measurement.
{"formula": "CsRb3Cl4", "space_group": "Pm-3m", "property": "electric field gradients and quadrupole couplings", "method": {"name": "r²SCAN+rVV10", "program": "dft", "known_error": "In our tests on 74 crystals, 83 quadrupole couplings of various elements lay typically 10% from the measured ones, and within 25% four times in five, though small ones can be far off."}, "notes": ["The gradients are for atoms at rest. Vzz is the tensor's principal value of largest size. A coupling is the size of eQVzz/h, for the isotope's tabulated quadrupole moment Q (Stone, IAEA, INDC(NDS)-0833, 2021). A site's number counts its element's sites in the structure's order.", "The remaining notes are on the crystal's structure and ground state.", "The gap of a halide in r²SCAN+rVV10 is typically 25 to 35% too narrow, by our tests."], "caution": "The crystal's structure or ground state is in some doubt; see the notes after the results.", "structure": {"cell": {"a": 6.662}, "sites": [["Cs", "1a", 0, 0, 0], ["Rb", "3c", 0, 0.5, 0.5], ["Cl", "1b", 0.5, 0.5, 0.5], ["Cl", "3d", 0.5, 0, 0]], "relaxed_in": "r²SCAN+rVV10", "starting_structure": "a calculated one from the Open Quantum Materials Database"}, "values": {"sites": {"Cs": {"Vzz_1e21_V_per_m2": 0.0}, "Rb": {"Vzz_1e21_V_per_m2": 0.0}, "Cl1": {"Vzz_1e21_V_per_m2": 0.0}, "Cl2": {"Vzz_1e21_V_per_m2": -1.76, "asymmetry": 0.0, "Vzz_axis": "along ⟨100⟩ (towards a neighbouring Cs)", "isotope": "35Cl", "quadrupole_coupling_size_MHz": 3.47, "highest_NQR_line_MHz": 1.73}}}, "ground_state": {"method": "r²SCAN+rVV10", "program": "dft", "energy_above_hull_meV_per_atom": 26, "magnetic_order": "none"}, "notes_on_the_results": {"notes": ["By Löwdin's projections, Cl2's p orbital along the axis of Vzz holds 1.86 electrons, and the two across it 1.91 each on average. These counts move charge from anions to cations, so they compare only between sites with like neighbours, and to about 0.03 electron. In our tests an imbalance of under 0.2 electron followed the gradient poorly.", "At Rb, Vzz is under 0.005 in size, and is counted as zero.", "The remaining notes are on the crystal's structure and ground state.", "The crystal's relaxation began in space group Pm with 8 atoms in the primitive cell, and ended within 0.03 Å of the higher symmetry of space group Pm-3m.", "Another structure of this formula, one from Alexandria in space group Cmmm, lies 6 meV per atom below the crystal."]}, "run_times": {"this_property": ["r²SCAN+rVV10 single point with electric field gradients (8 atoms, 128 k-points): 13 s on 4 vCPUs (AMD EPYC).", "r²SCAN+rVV10 single point (8 atoms, 128 k-points): 34 s on 4 vCPUs (Intel Xeon).", "Together these used 3.1 vCPU-minutes."]}}